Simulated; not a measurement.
{"formula": "FeBO3", "space_group": "R-3c", "property": "relaxed structure and ground state", "method": {"name": "r²SCAN+U (U = 2.5 eV on Fe)", "program": "dft", "in_general": "The crystal is relaxed with density functional theory in a plane-wave PAW code, using r²SCAN+U, with spin. That is r²SCAN, a meta-GGA functional, with Dudarev's U of 1.4 eV on Ti, 1 eV on V, 1 eV on Cr, 1.7 eV on Mn, 2.5 eV on Fe, 2.3 eV on Co, 2.4 eV on Ni, 2.7 eV on Mo and 3 eV on W. DFT starts from a learned potential's guess (PET-MAD or PET-OMat) where that lies near the starting structure, and from the starting structure too where the guess goes far. A few collinear magnetic orders are tried wherever a moment survives, and the relaxation keeps the starting symmetry unless such an order, or an order of the orbitals, lowers it. All this is at 0 K, for perfectly ordered crystals, without zero-point energy, spin–orbit coupling or long-range dispersion forces. Each U acts on the metal's d orbitals, made orthogonal to its neighbours' orbitals. Shinagawa et al. fitted the values to oxides' enthalpies and cathodes' voltages (2026, arXiv:2611.35542), and we refitted V's and Fe's to measured enthalpies, since theirs act on other orbitals and are too strong on these. With a U the d electrons can settle in several states. So where a magnetic ion's electrons have a choice of orbitals, or a magnet has little or no gap, the DFT code searches for the lowest state within the cell. Where its orbitals have less symmetry than the crystal, the atoms are free to follow. Bonding puts some charge into orbitals that are formally empty, most often under 0.4 of an electron for each orbital and spin, but up to about 0.75 in those that point at the anions around trivalent or tetravalent Mn or Ni. So a d shell's printed occupations add up to more than its ion's count, by about 0.3 for a divalent ion in an oxide, 1 for a trivalent one, 2 for a tetravalent one, and 2 to 4.5 where it is formally empty.", "caveats": ["The reference energies of O₂, F₂, Cl₂ and each metal with a U, and most values of U, were fitted to measured formation enthalpies, which may have included this crystal's.", "Iron's U was chosen here to suit measured enthalpies, one measured voltage and the measured band gap of Fe₂O₃."]}, "structure": {"cell": {"a": 4.633, "c": 14.535}, "sites": [["Fe", "6b", 0, 0, 0], ["B", "6a", 0, 0, 0.25], ["O", "18e", 0.2972, 0, 0.25]], "relaxed_in": "r²SCAN+U (U = 2.5 eV on Fe)", "starting_structure": "a measured one from the Crystallography Open Database", "before_relaxation": {"space_group": "R-3c", "cell": {"a": 4.626, "c": 14.493}, "sites": [["Fe", "6b", 0, 0, 0], ["B", "6a", 0, 0, 0.25], ["O", "18e", 0.2981, 0, 0.25]]}}, "values": {"volume_Å3_per_atom": 9.01, "density_g_per_cm3": 4.23, "formation_energy_eV_per_atom": -2.195, "band_gap_eV": 2.63, "least_direct_gap_eV": 2.63, "magnetic_order": "antiferromagnetic", "net_spin_moment_μB_per_formula_unit": 0.0, "largest_atomic_spin_moment_μB": 4.05}, "measured": ["Measured at an unlisted temperature: a = 4.626 Å and c = 14.493 Å (Diehl, Solid State Communications, 1975; COD 1511131). The relaxed volume is 0.6% larger. In the measured cell, the relaxed fractional coordinates put every atom within 0.01 Å of its measured place."], "notes_on_the_results": {"notes": ["Relaxed FeBO₃: space group R-3c, 10 atoms in the primitive cell, 9.01 Å³ per atom, 4.23 g/cm³", "Neighbours: Fe has 6 O at 2.03 Å [FeO₆ octahedron]. B has 3 O at 1.38 Å. O has 1 B at 1.38 Å and 2 Fe at 2.03 Å. The shortest Fe–Fe distance is 3.61 Å.", "Formation energy: −2.195 eV per atom, from Fe's fitted energy, α-rhombohedral B (space group R-3m) and O₂'s fitted energy.", "Magnetism: antiferromagnetic, with no net moment. Spins are opposed in all of the Fe–Fe pairs at 3.61 Å and in none at 4.63 Å. The spins form alternating (001) layers, 2.4 Å apart. The moments within atomic spheres, whose radii are about 0.4 of each atom's shortest bond and so grow with it, are Fe ±4.05 μB.", "This is the lowest state found from seven collinear starts. On the structure relaxed from parallel spins, rougher runs with fewer k-points give the states these energies in meV per Fe, by the share of Fe–Fe pairs that are opposed: this order (all at 3.62 Å and none at 4.65 Å), −109; 2/3 at 3.62 Å and 2/3 at 4.65 Å, −71; half at 3.62 Å and 2/3 at 4.65 Å, −59; half at 3.62 Å and none at 4.65 Å, −57; parallel, 0. With each relaxed and with the full k-points, this state lies 111 meV per Fe below parallel spins. The list leaves out further states, from −44 up.", "Occupations of the d shells' natural orbitals, out of 1 for each spin, with U = 2.5 eV on Fe: Fe, majority 1.00 × 3, 0.99 × 2 and minority 0.25 × 2, 0.09, 0.06 × 2.", "Band gap (r²SCAN+U): 2.63 eV, direct, at the zone-boundary point k = (0.5, 0, 0.5). Here k is in the reciprocal axes of the conventional cell."]}, "run_times": {"this_calculation": ["r²SCAN+U single point, 13 runs: from 3 s (10 atoms, 108 k-points, light settings) to 13 s (20 atoms, 64 k-points, spin-polarised, light settings) on 4 vCPUs, summing to 97 s.", "r²SCAN+U relaxation, 2 runs (10 atoms, 100 k-points, spin-polarised): 8 s (6 steps) and 11 s (5 steps) on 4 vCPUs (Intel Xeon).", "r²SCAN+U single point with band energies, 2 runs (10 atoms, 448 k-points, spin-polarised): 5 s (bands at 58 k-points) and 7 s (bands at 139 k-points) on 16 vCPUs (AMD EPYC).", "Together these used 11 vCPU-minutes."]}}